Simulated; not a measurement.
{"formula": "K2TlBi", "space_group": "Pbcm", "property": "electric field gradients and quadrupole couplings", "method": {"name": "r²SCAN+rVV10", "program": "dft", "known_error": "In our tests on 74 crystals, 83 quadrupole couplings of various elements lay typically 10% from the measured ones, and within 25% four times in five, though small ones can be far off."}, "notes": ["The gradients are for atoms at rest. Vzz is the tensor's principal value of largest size. A coupling is the size of eQVzz/h, for the isotope's tabulated quadrupole moment Q (Stone, IAEA, INDC(NDS)-0833, 2021, and for Bi arXiv:2503.19488). A site's number counts its element's sites in the structure's order. The gradients are calculated with harder PAW data than usual, which can change the gradients at elements other than Bi by about a tenth.", "Spin–orbit coupling is left out, which can move the gradients at and beside Tl and Bi. In our tests it moved some heavy elements' by next to nothing, and Bi's in Bi₂Se₃ by over half."], "caution": "Some of these results are doubtful; see the notes after them.", "values": {"sites": {"K1": {"Vzz_1e21_V_per_m2": -1.28, "asymmetry": 0.61, "isotope": "39K", "quadrupole_coupling_size_MHz": 1.87, "highest_NQR_line_MHz": 0.992}, "K2": {"Vzz_1e21_V_per_m2": 0.98, "asymmetry": 0.95, "isotope": "39K", "quadrupole_coupling_size_MHz": 1.43, "highest_NQR_line_MHz": 0.817}, "Tl": {"Vzz_1e21_V_per_m2": 34.4, "asymmetry": 0.29}, "Bi": {"Vzz_1e21_V_per_m2": 30.3, "asymmetry": 0.31, "Vzz_axis": "at 34° to its shortest bond (to Tl)", "isotope": "209Bi", "quadrupole_coupling_size_MHz": 309, "highest_NQR_line_MHz": 51.1}}}, "structure": {"cell": {"a": 7.014, "b": 13.255, "c": 6.458}, "sites": [["K", "4d", 0.0759, 0.159, 0.25], ["K", "4d", 0.3263, 0.477, 0.25], ["Tl", "4c", 0.5435, 0.25, 0], ["Bi", "4d", 0.1798, 0.8903, 0.25]], "relaxed_in": "r²SCAN+rVV10", "starting_structure": "a guess, made by putting other elements into another crystal's structure, and relaxing or resizing it with learned potentials"}, "ground_state": {"method": "r²SCAN+rVV10", "program": "dft", "energy_above_hull_meV_per_atom": 0, "magnetic_order": "none"}, "notes_on_the_results": {"notes": ["By Löwdin's projections, Bi's p orbital along the axis of Vzz holds 1.20 electrons, and the two across it 1.44 each on average. These counts move charge from anions to cations, so they compare only between sites with like neighbours, and to about 0.03 electron. In our tests such counts followed large changes of a gradient, but not always those of about 10%.", "At K1, K2 and Tl, a coarser mesh of k-points may change the gradient by up to a quarter, or by 0.04 × 10²¹ V/m² where it is small.", "Where the asymmetry is near 1, Vzz's sign and axis say little.", "The remaining notes are on the crystal's structure and ground state.", "Learned potentials relaxed some other structures of this formula and put them higher, and DFT didn't calculate them, so one may still be lower."]}, "run_times": {"this_property": ["r²SCAN+rVV10 single point with electric field gradients, 2 runs (16 atoms, 800 eV cutoff): 83 s (320 k-points) and 94 s (168 k-points) on 16 vCPUs (Intel Xeon).", "r²SCAN+rVV10 single point (16 atoms, 168 k-points): 41 s on 16 vCPUs (Intel Xeon).", "Together these used 58 vCPU-minutes."]}}